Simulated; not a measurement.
{"material": "amorphous Ga₀.₆Al₀.₄O₁.₅ on monolayer MoS₂", "family": "amorphous insulators on monolayer channels", "design": {"channel": "MoS2", "host": "Ga", "guest": "Al", "share": 0.4, "nitrogen": 0}, "what": "one periodic stack of amorphous Ga₀.₆Al₀.₄O₁.₅ and monolayer MoS₂, with two interfaces", "formula": "Al22Ga32Mo12H8O85S24", "method": "A stack is periodic, with one perfect trigonal prismatic sheet of 12 formula units between the two faces of a film of the insulator. The film was melted and quenched alone by the learned potential PET-MAD, with every mass set to 25 u, and four hydrogens on each face, which extra anions balance (two H₂O in an oxide). Restraints kept it within 21 Å, the anions apart, and each hydrogen on an anion near its face. That potential, with D3's dispersion, laid the sheet on the film and set the stack's height. Then r²SCAN+rVV10 relaxed its atoms for up to about eight steps at Γ, and r²SCAN at one other k-point lined up the sheet and the film's middle by the potentials at their atoms. The insulator's edges are medians over 6 cells of the glass alone, which PET-MAD quenched and r²SCAN relaxed. They are from PBE0 with 1/ε∞ of exact exchange, in one snapshot of PET-MAD's zero-point and 300 K vibrations. The sheet is cut from the 2H crystal, as r²SCAN+rVV10 relaxes that. Its edges are the free sheet's in HSE06, each moved as spin–orbit coupling moves r²SCAN's. The code is our DFT code, but for the crystal, the spin–orbit shifts and the glass's ε∞, which are VASP's.", "check_against_measurements": {"summary": "This method failed its check, against 20 barriers for holes by photoemission on MoS₂ and WS₂ of one or more layers. A change of insulator was 1.31 eV off (root mean square), where 0.5 was allowed and predicting no change gives 1.28. The values were 1.0 eV off, and the worst, one each of TiO₂ and ZnO, 2.5 eV. Three changes of channel on silica were 0.95 eV off, against 0.57. Six conduction edges by internal photoemission were from 0.4 eV too low to 1.4 eV too high. These figures are from before hydrogen was tethered to the anions in the melt. The channel's gap, which the barrier for electrons subtracts, is unchecked, as are the density, the permittivity and the bonds.", "properties": {}}, "caveats": ["The barriers rest on the dipoles of the film's faces, which the potential and the assumed amount of hydrogen set, and the standard errors leave that out. The potential feels no long-range field, and nothing keeps a film unpolarised. So a stack's barriers are for the film's middle, between faces whose own can differ by 2 eV. An insulator that is grown on a sheet may meet it quite differently, and its screening of the sheet's gap isn't included.", "A stack has a gap if r²SCAN gives it over 0.3 eV at its one k-point. The others are averaged in, and the mean is unsound if they are the majority.", "By our own rule, a cell is partly crystallised if its cations' strongest Bragg peak is over half a perfect crystal's. Glassy ones have 0.15 to 0.4 of it, and some lie between.", "The hybrid's gaps of these glasses can miss those of real films by about 2 eV either way. Silica's is 9.9 eV against a measured 8.9 (Afanas'ev and Stesmans, 2000).", "The quick quench leaves defects in some films, such as molecules of water, or silicon with under four anions."], "this_stack": {"electron_barrier_ev": 0.31, "hole_barrier_ev": 2.986, "r2scan_gap_at_one_k_point_ev": 2.064}, "mean_of_all_stacks": {"electron_barrier_ev": 0.703, "hole_barrier_ev": 2.592, "percent_with_a_gap": 100.0}, "partly_crystallised": false, "strongest_bragg_peak_of_the_cations": 0.267, "closest_pair_across_without_hydrogen": {"atoms": "S–O", "angstrom": 2.86}, "hydrogens_on_no_anion": 0, "oxygens_with_two_or_more_hydrogens": 0, "quench_ps": 15.3, "structure_from_learned_potential": {"lattice_angstrom": [[11.0, 0.0, 0.0], [-5.5, 9.526, 0.0], [0.0, 0.0, 25.767]], "sites_fractional": [["Mo", 0.1497, 0.6564, 0.0555], ["S", 0.8172, 0.3234, 0.9946], ["S", 0.817, 0.3241, 0.1155], ["Mo", 0.3172, 0.9902, 0.055], ["S", 0.9838, 0.657, 0.995], ["S", 0.9827, 0.6558, 0.1158], ["Mo", 0.1501, 0.1566, 0.0552], ["S", 0.8164, 0.8229, 0.9952], ["S", 0.8151, 0.8237, 0.1151], ["Mo", 0.3159, 0.4898, 0.0563], ["S", 0.9834, 0.1573, 0.9948], ["S", 0.9834, 0.1572, 0.1153], ["Mo", 0.4835, 0.8237, 0.0555], ["S", 0.1504, 0.4907, 0.9952], ["S", 0.1488, 0.4903, 0.1161], ["Mo", 0.484, 0.3231, 0.0549], ["S", 0.1482, 0.988, 0.9955], ["S", 0.1514, 0.9912, 0.1154], ["Mo", 0.6492, 0.6554, 0.0553], ["S", 0.3171, 0.3247, 0.9955], ["S", 0.3175, 0.3228, 0.1157], ["Mo", 0.8162, 0.9906, 0.0549], ["S", 0.4817, 0.6555, 0.996], ["S", 0.484, 0.6574, 0.1164], ["Mo", 0.6504, 0.1577, 0.0552], ["S", 0.3168, 0.8228, 0.995], ["S", 0.3165, 0.824, 0.1157], ["Mo", 0.817, 0.4896, 0.0549], ["S", 0.4838, 0.1567, 0.9945], ["S", 0.4836, 0.1573, 0.1153], ["Mo", 0.9829, 0.8225, 0.0557], ["S", 0.6505, 0.4903, 0.9946], ["S", 0.6503, 0.4888, 0.115], ["Mo", 0.9833, 0.324, 0.0552], ["S", 0.6496, 0.991, 0.9952], ["S", 0.6505, 0.9915, 0.1156], ["Ga", 0.7838, 0.941, 0.3096], ["O", 0.5108, 0.9603, 0.5095], ["Ga", 0.9928, 0.9926, 0.703], ["O", 0.421, 0.4804, 0.5153], ["O", 0.4596, 0.8875, 0.4078], ["Ga", 0.3216, 0.9278, 0.3992], ["O", 0.9012, 0.1455, 0.7502], ["O", 0.2536, 0.1177, 0.8908], ["Al", 0.7354, 0.9437, 0.8627], ["Al", 0.48, 0.8044, 0.4688], ["Ga", 0.2357, 0.1465, 0.5697], ["Ga", 0.6635, 0.027, 0.389], ["Al", 0.2885, 0.6144, 0.6577], ["O", 0.6571, 0.5766, 0.4714], ["Ga", 0.9982, 0.839, 0.3775], ["O", 0.8586, 0.9855, 0.5294], ["O", 0.1807, 0.8993, 0.3511], ["Ga", 0.2788, 0.8827, 0.8101], ["Al", 0.6055, 0.1727, 0.8362], ["O", 0.4268, 0.8062, 0.6555], ["Ga", 0.3245, 0.1723, 0.4463], ["O", 0.6459, 0.4572, 0.6464], ["O", 0.7058, 0.0855, 0.8486], ["O", 0.0025, 0.407, 0.4009], ["O", 0.8021, 0.2006, 0.5094], ["Al", 0.198, 0.6194, 0.5323], ["O", 0.3313, 0.0407, 0.5549], ["O", 0.6072, 0.2383, 0.5679], ["O", 0.2694, 0.1377, 0.2731], ["O", 0.8688, 0.9524, 0.6455], ["O", 0.5307, 0.5429, 0.7879], ["O", 0.9008, 0.2148, 0.6334], ["O", 0.1579, 0.2674, 0.5755], ["O", 0.3299, 0.9067, 0.7398], ["O", 0.4684, 0.1156, 0.6736], ["Ga", 0.8701, 0.5127, 0.34], ["O", 0.9099, 0.8869, 0.7596], ["O", 0.9098, 0.4023, 0.3015], ["Ga", 0.1746, 0.8972, 0.5216], ["O", 0.7071, 0.8255, 0.2516], ["Al", 0.8736, 0.2881, 0.4476], ["Ga", 0.781, 0.3411, 0.538], ["Al", 0.2301, 0.3646, 0.5144], ["Ga", 0.8932, 0.8918, 0.5803], ["O", 0.5044, 0.1913, 0.4663], ["O", 0.7055, 0.4334, 0.3788], ["Al", 0.2721, 0.0856, 0.3345], ["O", 0.3629, 0.283, 0.7434], ["O", 0.6528, 0.0044, 0.7028], ["O", 0.2612, 0.4113, 0.4353], ["O", 0.1188, 0.1793, 0.6855], ["O", 0.3985, 0.54, 0.6874], ["O", 0.346, 0.5722, 0.2414], ["Ga", 0.8385, 0.7543, 0.2571], ["Ga", 0.6073, 0.6317, 0.5355], ["O", 0.9531, 0.8795, 0.4399], ["Ga", 0.2995, 0.1531, 0.6919], ["O", 0.7135, 0.2073, 0.4051], ["O", 0.4195, 0.0432, 0.845], ["O", 0.7044, 0.9529, 0.4471], ["Al", 0.957, 0.3037, 0.3373], ["O", 0.5755, 0.6722, 0.6045], ["O", 0.233, 0.2021, 0.4988], ["Al", 0.7245, 0.0528, 0.7693], ["O", 0.7829, 0.6689, 0.8222], ["Al", 0.4903, 0.1026, 0.5233], ["O", 0.6567, 0.5876, 0.2328], ["O", 0.4924, 0.6679, 0.4306], ["O", 0.1144, 0.8992, 0.8264], ["O", 0.1322, 0.331, 0.3293], ["O", 0.8863, 0.8525, 0.3251], ["Ga", 0.137, 0.2571, 0.3958], ["O", 0.981, 0.4028, 0.7884], ["Ga", 0.8216, 0.5753, 0.6991], ["O", 0.7263, 0.4599, 0.7563], ["O", 0.8481, 0.1171, 0.337], ["Ga", 0.1895, 0.5368, 0.4269], ["Ga", 0.6994, 0.0051, 0.5255], ["Ga", 0.5395, 0.2694, 0.6305], ["O", 0.3118, 0.6523, 0.5846], ["Ga", 0.57, 0.5722, 0.6604], ["O", 0.1844, 0.6447, 0.7047], ["Al", 0.5016, 0.787, 0.5933], ["Al", 0.5736, 0.2649, 0.4026], ["Al", 0.6495, 0.4823, 0.8119], ["O", 0.0797, 0.9563, 0.5668], ["O", 0.6112, 0.8879, 0.3387], ["O", 0.2243, 0.7025, 0.8234], ["O", 0.9048, 0.4631, 0.5855], ["Al", 0.4713, 0.9607, 0.6935], ["O", 0.1272, 0.4423, 0.6452], ["Ga", 0.9403, 0.6497, 0.5845], ["O", 0.9419, 0.6514, 0.3933], ["O", 0.5621, 0.7762, 0.5251], ["Ga", 0.4691, 0.7212, 0.3661], ["O", 0.4794, 0.5854, 0.3253], ["O", 0.6194, 0.816, 0.9049], ["Ga", 0.0835, 0.04, 0.8575], ["O", 0.9069, 0.981, 0.8738], ["O", 0.2172, 0.4395, 0.7673], ["Ga", 0.1372, 0.7892, 0.7035], ["O", 0.123, 0.4478, 0.5077], ["O", 0.9732, 0.1809, 0.4361], ["Al", 0.089, 0.2675, 0.6355], ["O", 0.0991, 0.7114, 0.541], ["O", 0.8352, 0.4333, 0.4755], ["O", 0.8595, 0.4169, 0.6895], ["O", 0.6229, 0.3373, 0.8487], ["O", 0.4304, 0.115, 0.3669], ["Ga", 0.1513, 0.5739, 0.7731], ["Ga", 0.811, 0.3533, 0.7564], ["Al", 0.9489, 0.3951, 0.6405], ["O", 0.8133, 0.7024, 0.5614], ["O", 0.2828, 0.6971, 0.4721], ["Al", 0.469, 0.4962, 0.4462], ["O", 0.7162, 0.6766, 0.7053], ["Ga", 0.5336, 0.6493, 0.2561], ["Al", 0.9543, 0.7787, 0.7963], ["O", 0.3574, 0.2421, 0.6253], ["O", 0.4569, 0.3472, 0.4141], ["O", 0.2425, 0.9625, 0.4561], ["O", 0.6736, 0.8797, 0.7955], ["O", 0.1287, 0.1971, 0.8135], ["Ga", 0.8916, 0.9942, 0.458], ["O", 0.9742, 0.6962, 0.6524], ["Ga", 0.6973, 0.7362, 0.7714], ["Al", 0.7665, 0.0402, 0.649], ["Al", 0.05, 0.2827, 0.7778], ["O", 0.6621, 0.1793, 0.77], ["O", 0.1499, 0.9652, 0.6914], ["O", 0.6493, 0.9696, 0.5968], ["O", 0.8945, 0.628, 0.2821], ["O", 0.2684, 0.6203, 0.3604], ["Ga", 0.281, 0.5042, 0.3064], ["O", 0.1975, 0.1339, 0.3867], ["Ga", 0.7888, 0.5508, 0.4384], ["Al", 0.3771, 0.4481, 0.7483], ["O", 0.9925, 0.6844, 0.751], ["O", 0.9908, 0.8668, 0.2184], ["H", 0.6342, 0.4919, 0.2382], ["H", 0.9287, 0.5915, 0.2553], ["H", 0.9669, 0.9111, 0.1914], ["H", 0.1987, 0.0712, 0.2497], ["H", 0.2257, 0.2336, 0.8023], ["H", 0.6249, 0.7314, 0.9052], ["H", 0.2814, 0.2033, 0.9095], ["H", 0.3674, 0.0833, 0.8641]]}, "structure_after_r2scan": {"lattice_angstrom": [[11.0, 0.0, 0.0], [-5.5, 9.526, 0.0], [0.0, 0.0, 25.767]], "sites_fractional": [["Mo", 0.1374, 0.6445, 0.0533], ["S", 0.8044, 0.3111, 0.9925], ["S", 0.804, 0.3115, 0.1139], ["Mo", 0.3044, 0.9776, 0.0525], ["S", 0.9709, 0.6446, 0.9925], ["S", 0.9703, 0.6441, 0.114], ["Mo", 0.1371, 0.1443, 0.0527], ["S", 0.804, 0.8104, 0.9927], ["S", 0.8032, 0.811, 0.1137], ["Mo", 0.3037, 0.4779, 0.0541], ["S", 0.9703, 0.145, 0.9923], ["S", 0.9709, 0.144, 0.1137], ["Mo", 0.471, 0.8112, 0.0532], ["S", 0.1376, 0.4779, 0.993], ["S", 0.1368, 0.478, 0.1143], ["Mo", 0.4705, 0.3106, 0.0527], ["S", 0.1357, 0.976, 0.9924], ["S", 0.1391, 0.979, 0.1128], ["Mo", 0.637, 0.6441, 0.0533], ["S", 0.3039, 0.3126, 0.9927], ["S", 0.3038, 0.31, 0.1138], ["Mo", 0.8039, 0.9778, 0.053], ["S", 0.4692, 0.643, 0.9933], ["S", 0.4715, 0.6451, 0.1144], ["Mo", 0.6375, 0.1449, 0.0533], ["S", 0.3042, 0.8103, 0.9922], ["S", 0.3044, 0.8117, 0.1136], ["Mo", 0.8041, 0.4777, 0.053], ["S", 0.4713, 0.1444, 0.992], ["S", 0.4701, 0.1442, 0.1135], ["Mo", 0.9703, 0.8107, 0.0534], ["S", 0.6375, 0.4781, 0.9922], ["S", 0.6367, 0.4763, 0.1133], ["Mo", 0.9707, 0.3112, 0.0534], ["S", 0.6373, 0.9789, 0.9929], ["S", 0.6377, 0.9781, 0.1138], ["Ga", 0.7913, 0.9508, 0.3108], ["O", 0.5146, 0.9642, 0.5116], ["Ga", 0.9898, 0.0115, 0.7135], ["O", 0.4262, 0.4857, 0.5178], ["O", 0.465, 0.8939, 0.4097], ["Ga", 0.3267, 0.9339, 0.4009], ["O", 0.8944, 0.1167, 0.748], ["O", 0.2593, 0.1274, 0.8857], ["Al", 0.7399, 0.94, 0.8637], ["Al", 0.4858, 0.8101, 0.4703], ["Ga", 0.2375, 0.1482, 0.5728], ["Ga", 0.6681, 0.0327, 0.3912], ["Al", 0.2905, 0.6189, 0.6579], ["O", 0.662, 0.5819, 0.4732], ["Ga", 0.0014, 0.8454, 0.3787], ["O", 0.8644, 0.9925, 0.532], ["O", 0.1844, 0.9044, 0.3534], ["Ga", 0.2781, 0.8774, 0.8113], ["Al", 0.6088, 0.1688, 0.8367], ["O", 0.4282, 0.8087, 0.6562], ["Ga", 0.329, 0.1788, 0.4485], ["O", 0.6436, 0.461, 0.645], ["O", 0.7068, 0.0796, 0.8477], ["O", 0.0099, 0.4123, 0.4027], ["O", 0.8055, 0.2071, 0.5105], ["Al", 0.2011, 0.6236, 0.5333], ["O", 0.3337, 0.0438, 0.5566], ["O", 0.6082, 0.2417, 0.5688], ["O", 0.2657, 0.1396, 0.2752], ["O", 0.8805, 0.9673, 0.6492], ["O", 0.5357, 0.5396, 0.7892], ["O", 0.8995, 0.2219, 0.6344], ["O", 0.1621, 0.2707, 0.5792], ["O", 0.3277, 0.9136, 0.7397], ["O", 0.4758, 0.1179, 0.6745], ["Ga", 0.8707, 0.5197, 0.3395], ["O", 0.9082, 0.8761, 0.7632], ["O", 0.9182, 0.4125, 0.303], ["Ga", 0.1765, 0.9023, 0.5227], ["O", 0.7114, 0.8341, 0.2537], ["Al", 0.8788, 0.2936, 0.4487], ["Ga", 0.78, 0.3467, 0.5376], ["Al", 0.235, 0.3698, 0.5178], ["Ga", 0.8975, 0.9004, 0.5845], ["O", 0.5088, 0.1955, 0.4678], ["O", 0.7072, 0.4376, 0.379], ["Al", 0.275, 0.0904, 0.3363], ["O", 0.3685, 0.2798, 0.7439], ["O", 0.6496, 0.9994, 0.7047], ["O", 0.2666, 0.4172, 0.4372], ["O", 0.1107, 0.2119, 0.6959], ["O", 0.3993, 0.5406, 0.6882], ["O", 0.3516, 0.5813, 0.2425], ["Ga", 0.8437, 0.7646, 0.2564], ["Ga", 0.6136, 0.6385, 0.5376], ["O", 0.9583, 0.885, 0.4418], ["Ga", 0.3168, 0.1425, 0.696], ["O", 0.7183, 0.2132, 0.4064], ["O", 0.4215, 0.0393, 0.8447], ["O", 0.7092, 0.959, 0.4495], ["Al", 0.9643, 0.3122, 0.3383], ["O", 0.5812, 0.6808, 0.6063], ["O", 0.2386, 0.208, 0.5018], ["Al", 0.7215, 0.0439, 0.7716], ["O", 0.7859, 0.6616, 0.8253], ["Al", 0.4919, 0.1053, 0.5246], ["O", 0.6632, 0.6005, 0.2305], ["O", 0.4978, 0.673, 0.432], ["O", 0.1163, 0.8921, 0.8287], ["O", 0.1393, 0.3385, 0.331], ["O", 0.8923, 0.8607, 0.326], ["Ga", 0.1412, 0.2633, 0.3978], ["O", 0.9856, 0.3861, 0.7738], ["Ga", 0.8247, 0.5794, 0.701], ["O", 0.728, 0.4577, 0.7575], ["O", 0.8546, 0.1263, 0.338], ["Ga", 0.197, 0.5431, 0.4273], ["Ga", 0.7047, 0.0118, 0.5277], ["Ga", 0.5415, 0.2742, 0.6309], ["O", 0.3173, 0.6583, 0.5848], ["Ga", 0.5715, 0.5766, 0.6613], ["O", 0.1887, 0.6501, 0.7052], ["Al", 0.506, 0.793, 0.5943], ["Al", 0.5776, 0.2699, 0.4041], ["Al", 0.6529, 0.478, 0.8143], ["O", 0.0822, 0.9598, 0.5689], ["O", 0.6197, 0.8939, 0.3415], ["O", 0.2275, 0.6967, 0.8209], ["O", 0.9047, 0.4709, 0.5842], ["Al", 0.4719, 0.9592, 0.6948], ["O", 0.1262, 0.4523, 0.643], ["Ga", 0.9444, 0.6579, 0.5852], ["O", 0.9427, 0.6571, 0.3932], ["O", 0.5685, 0.7822, 0.5262], ["Ga", 0.4776, 0.7261, 0.3672], ["O", 0.4867, 0.5912, 0.3254], ["O", 0.6265, 0.8119, 0.906], ["Ga", 0.0884, 0.0432, 0.8532], ["O", 0.9145, 0.9881, 0.8728], ["O", 0.2267, 0.4372, 0.7694], ["Ga", 0.1346, 0.7933, 0.7049], ["O", 0.1272, 0.4508, 0.5107], ["O", 0.9772, 0.1853, 0.4379], ["Al", 0.0883, 0.2768, 0.6373], ["O", 0.1031, 0.7168, 0.5418], ["O", 0.8377, 0.438, 0.4752], ["O", 0.8486, 0.4169, 0.6861], ["O", 0.6269, 0.3322, 0.8499], ["O", 0.4344, 0.1205, 0.3684], ["Ga", 0.1554, 0.5646, 0.7714], ["Ga", 0.8095, 0.3491, 0.7532], ["Al", 0.9475, 0.4026, 0.639], ["O", 0.8176, 0.7115, 0.5637], ["O", 0.2871, 0.7008, 0.473], ["Al", 0.4734, 0.5014, 0.4487], ["O", 0.7182, 0.6762, 0.7063], ["Ga", 0.5394, 0.6575, 0.2559], ["Al", 0.9558, 0.7714, 0.7996], ["O", 0.3546, 0.2366, 0.6296], ["O", 0.462, 0.3531, 0.4166], ["O", 0.2485, 0.9691, 0.4579], ["O", 0.67, 0.8705, 0.7974], ["O", 0.1288, 0.1684, 0.7965], ["Ga", 0.8964, 0.9992, 0.4607], ["O", 0.9799, 0.7018, 0.6533], ["Ga", 0.7024, 0.7321, 0.774], ["Al", 0.77, 0.0459, 0.6523], ["Al", 0.0627, 0.2696, 0.76], ["O", 0.6649, 0.1759, 0.7702], ["O", 0.145, 0.9767, 0.6963], ["O", 0.6546, 0.9751, 0.599], ["O", 0.8955, 0.6347, 0.2818], ["O", 0.277, 0.6267, 0.3613], ["Ga", 0.2875, 0.5104, 0.3072], ["O", 0.2025, 0.1405, 0.3888], ["Ga", 0.7913, 0.5557, 0.4386], ["Al", 0.3839, 0.447, 0.7491], ["O", 0.9916, 0.681, 0.7516], ["O", 0.9999, 0.8835, 0.2214], ["H", 0.6419, 0.5044, 0.2296], ["H", 0.9387, 0.6051, 0.2558], ["H", 0.9816, 0.911, 0.1883], ["H", 0.1959, 0.0731, 0.2516], ["H", 0.2277, 0.2058, 0.7849], ["H", 0.5582, 0.7224, 0.8923], ["H", 0.292, 0.2181, 0.9012], ["H", 0.3705, 0.0826, 0.8628]]}, "definitions": "The barrier for holes is the channel's valence edge less the insulator's, and that for electrons is the insulator's conduction edge less the channel's. By our own rule, the glass's valence edge passes over one filled level for every 20 anions, which in oxides usually puts it 0.2 to 0.7 eV under the highest, and with nitrogen can put it further. Its conduction edge passes over up to as many empty levels that are spread over fewer than ten atoms.", "run_times": ["r²SCAN and HSE06 on the channel in our DFT code, 2 runs (3 to 12 atoms): 8 to 30 s each on 16 vCPUs (AMD EPYC, Intel Xeon).", "melt, quench and vibrations of the glass with PET-MAD, 6 runs (125 atoms): 1,431 to 3,516 s each on 4 vCPUs (AMD EPYC, Intel Xeon).", "r²SCAN relaxation of the glass in our DFT code, 6 runs (125 atoms): 185 to 654 s each on 16 vCPUs (AMD EPYC, Intel Xeon).", "levels of the glass in our DFT code, once with HSE06 and twice with dielectric-dependent PBE0, 6 runs (125 atoms): 289 to 630 s each on 16 vCPUs (AMD EPYC, Intel Xeon).", "melt and quench of the film with PET-MAD, 16 runs (147 atoms): 2,215 to 3,009 s each on 4 vCPUs (AMD EPYC).", "relaxation of the sheet on the film with PET-MAD and D3, 16 runs (183 atoms): 546 to 911 s each on 4 vCPUs (AMD EPYC).", "r²SCAN+rVV10 relaxation of the stack in our DFT code, 16 runs (183 atoms): 69 to 355 s each on 16 vCPUs (AMD EPYC, Intel Xeon)."]}